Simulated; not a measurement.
{"material": "amorphous SiO₂/largely crystalline HfO₂ with an oxide layer of 75% Nb and 25% Al", "family": "dipole layers between amorphous silica and largely crystalline hafnia", "design": {"dopant": "Nb", "codopant": "Al", "share": 25}, "added_cations_1e14_per_cm2": {"Al": 1.81, "Nb": 5.44}, "method": "Learned potentials made this structure. NEP89 quenched the two films, and PET-MAD relaxed them, and then, with every mass set to 25 u, melted the middle of the stack at 5000 K, held it at 3200 K for 4.5 ps, cooled it to 1400 K in 9 ps and then to 100 K, and relaxed it. r²SCAN at 500 eV (PAW, Γ point, dipole correction) then relaxed it for up to 12 steps, towards 0.12 eV/Å. Atoms tagged 0 stayed where the potentials put them, and those tagged 2 moved as one body. The undoped stacks' and crystalline oxides' values were calculated beforehand in the DFT code, with the same PAW files. A threshold shift is the vacuum step of a blank, which is the same stack with a layer of HfO₂, less this stack's.", "check_against_measurements": "This method missed its check: for six elements, differences between mean shifts were 0.32 V off, where 0.25 was allowed and predicting no change gives 0.44. That supports a large change's direction, and not its size. The other quantities are unchecked. Measured with Al alone, in other stacks: +40 mV for each 10¹⁴/cm² (Suarez-Segovia et al., IEEE Electron Device Letters), and +0.12 V for 0.56 nm of its oxide (Zheng et al., IEEE Transactions on Electron Devices, 2022). No measured shift was compared for Nb.", "limits": "There is no silicon channel, gate metal or fixed charge, and the layer was put at the interface by hand. The potentials have no explicit long-range electrostatics. PET-MAD's energies favour large dipoles more than r²SCAN's do, so it probably exaggerates differences between layers. The slab's free faces can set its gap. The melt's height is fixed by an assumed volume for each oxide, which the added thickness mostly repeats.", "note": "This is one small glass. Its step scatters from glass to glass by 0.6 to 1.2 V, depending on the layer, so only the mean of many is a prediction. A state's shares are as the DFT code divides it among the atoms, and another division would give other shares.", "zero_of_the_shifts": "The blank only adds HfO₂ to HfO₂, which should shift nothing, yet its vacuum step lies 0.26 ± 0.05 V from that of the stack with no layer, for an unknown cause. So the zero of these shifts is unsure by about that much, and those from the blank were mostly more negative than the measured ones. This layer's mean shift is negative from the blank and positive from the stack with no layer, so the calculation doesn't show which way it moves a threshold.", "threshold_shift_of_all_cells_V": {"mean": -0.023, "standard_error": 0.067, "cells": 127, "mean_from_the_stack_with_no_layer": 0.238}, "r2SCAN": {"vacuum_step_hafnia_less_silica_eV": -2.194, "slab_gap_eV": 3.395, "highest_filled_state_shares": {"Si": 0.01, "O": 0.94, "Hf": 0.03, "Nb": 0.0, "Al": 0.01}, "lowest_empty_state_shares": {"Si": 0.0, "O": 0.32, "Hf": 0.06, "Nb": 0.62, "Al": 0.0}, "threshold_shift_V": 0.654, "largest_force_left_eV_per_angstrom": 0.112, "dopants": {"Al": {"effective_coordination_number": 4.17, "oxygen_bond_angstrom": 1.788, "share_of_its_oxygens_on_Si": 0.11, "share_of_its_oxygens_on_Hf": 0.67}, "Nb": {"effective_coordination_number": 4.73, "oxygen_bond_angstrom": 1.923, "share_of_its_oxygens_on_Si": 0.08, "share_of_its_oxygens_on_Hf": 0.69}}, "Si_O_Si_bridges": 45, "oxygens_on_one_Si": 6, "O_O_bonds": 0}, "structure_from_the_learned_potentials": {"cell_angstrom": [10.5, 10.5, 30.0], "elements": "Si O Si O O O O Si Si Si O Si Si O O O O O Si O O O Si Si O O Si O O Si Si O Si O O O O O Si O O Si O O O O O Si Si O O O O Si Si O O O O O O Si Si O O O O Si O Si O O O Hf Hf O Hf Hf O Hf Hf O O O O O O O O O Hf Hf Hf O O O O O O O Hf Hf Hf Hf O O O O Hf O O O Hf O O Hf O O O O O Hf O O O O O Hf O O O O Hf O Hf Hf Hf Hf O O O O O Hf O O O O O O Nb O O O Al O Nb O O O Nb Nb O O Nb O O O Nb Al", "tags": "11111001000011011001110101010110000100111000010100101100000111001011101122211121121121111122211112121112121211111212221211212212111211111211122111111111111111111111111111", "positions_angstrom": [[6.307, 6.93, 9.759], [9.699, 9.123, 12.793], [1.785, 4.22, 10.77], [5.212, 0.865, 15.722], [7.32, 0.383, 10.121], [4.228, 0.771, 6.187], [3.615, 0.023, 8.542], [10.341, 6.402, 10.345], [8.544, 1.323, 6.303], [1.654, 8.799, 6.808], [7.317, 7.693, 6.284], [6.32, 3.353, 6.339], [6.517, 5.833, 12.689], [7.414, 3.478, 10.097], [10.498, 6.438, 8.728], [6.795, 8.396, 10.186], [0.034, 7.969, 10.769], [3.289, 8.769, 6.638], [4.272, 9.977, 7.157], [7.171, 9.527, 12.576], [9.023, 5.496, 10.712], [6.126, 8.959, 14.974], [1.027, 1.058, 6.019], [6.0, 3.143, 9.381], [3.034, 5.487, 8.204], [5.063, 2.21, 10.318], [7.544, 6.204, 6.927], [0.984, 0.058, 12.172], [8.376, 9.32, 8.168], [4.846, 1.27, 11.64], [8.333, 4.106, 11.286], [3.107, 3.1, 7.313], [0.102, 6.146, 7.149], [7.594, 2.522, 5.755], [7.888, 10.376, 5.887], [5.824, 1.656, 12.828], [9.104, 5.886, 6.62], [1.35, 9.315, 8.349], [1.865, 1.356, 11.635], [9.77, 10.381, 10.145], [0.979, 5.563, 11.13], [2.081, 4.222, 7.849], [1.308, 1.248, 7.624], [0.946, 4.78, 6.841], [2.177, 1.953, 5.24], [1.5, 2.95, 11.759], [8.712, 1.345, 7.948], [6.608, 9.734, 11.061], [7.343, 9.203, 6.888], [6.665, 4.953, 6.347], [3.339, 1.282, 12.241], [1.139, 9.95, 5.76], [5.085, 10.219, 11.187], [4.032, 5.484, 9.462], [8.544, 0.18, 9.072], [5.803, 9.532, 7.279], [6.145, 2.661, 7.818], [0.892, 7.412, 6.499], [7.179, 6.339, 8.506], [5.207, 2.331, 19.771], [1.41, 3.742, 9.253], [10.351, 9.484, 11.384], [2.012, 0.276, 8.736], [4.918, 3.121, 5.502], [3.319, 4.791, 10.756], [10.025, 1.533, 5.658], [1.833, 1.03, 10.082], [7.328, 8.61, 13.915], [5.271, 4.542, 9.134], [3.613, 2.255, 6.013], [4.692, 6.97, 9.493], [8.624, 8.845, 14.932], [2.016, 9.781, 22.911], [9.022, 8.11, 24.041], [0.283, 5.673, 22.433], [0.459, 6.444, 20.497], [9.043, 2.715, 21.775], [9.005, 2.905, 13.995], [9.032, 4.684, 22.938], [3.966, 3.914, 18.888], [5.398, 7.757, 20.181], [7.273, 6.865, 24.169], [9.397, 7.339, 18.653], [7.159, 1.259, 21.554], [5.52, 1.718, 23.615], [1.431, 8.133, 15.088], [7.043, 8.995, 20.353], [4.425, 4.653, 17.055], [10.324, 4.583, 13.821], [3.721, 3.827, 21.24], [3.763, 0.382, 23.448], [7.264, 0.382, 23.46], [5.52, 8.118, 24.034], [5.573, 7.472, 18.21], [3.896, 1.212, 21.62], [7.528, 4.551, 12.695], [3.805, 9.138, 20.258], [3.775, 9.304, 24.751], [9.181, 2.919, 11.949], [9.023, 1.714, 23.631], [8.869, 2.943, 17.73], [1.859, 1.573, 16.89], [3.715, 0.72, 19.54], [3.783, 5.676, 22.431], [3.671, 6.537, 20.533], [2.022, 1.718, 23.613], [7.473, 6.393, 20.463], [2.011, 7.211, 22.234], [7.261, 0.471, 19.278], [7.696, 6.673, 16.635], [0.134, 1.762, 17.854], [7.338, 4.39, 17.861], [1.996, 2.796, 21.858], [5.533, 4.69, 22.928], [8.989, 1.994, 19.818], [0.262, 0.38, 23.458], [5.513, 7.21, 22.229], [3.772, 6.863, 24.172], [7.502, 1.6, 17.708], [0.268, 9.3, 24.76], [7.304, 2.704, 14.874], [10.481, 9.835, 14.505], [7.262, 9.303, 24.76], [0.456, 9.159, 20.542], [2.032, 4.688, 22.93], [0.273, 6.859, 24.178], [7.311, 3.853, 21.134], [7.288, 5.674, 22.431], [0.268, 3.75, 21.456], [3.47, 2.131, 17.945], [7.212, 7.067, 13.454], [5.522, 9.783, 22.899], [8.693, 8.343, 17.007], [9.047, 9.983, 19.219], [0.254, 0.625, 19.624], [8.993, 8.212, 20.362], [5.514, 2.727, 21.772], [2.019, 8.113, 24.04], [1.717, 7.526, 18.318], [10.406, 9.348, 16.69], [0.123, 1.205, 21.642], [9.026, 7.207, 22.233], [9.016, 9.777, 22.914], [2.102, 7.985, 20.287], [1.804, 0.081, 15.612], [2.436, 5.549, 14.811], [5.566, 5.125, 19.328], [1.989, 10.396, 18.429], [5.313, 10.475, 18.538], [3.765, 8.965, 16.684], [0.429, 5.691, 18.671], [1.755, 3.173, 15.752], [7.238, 9.552, 17.426], [5.053, 5.462, 13.259], [7.367, 4.828, 19.587], [5.373, 6.343, 15.609], [4.199, 4.996, 14.922], [9.876, 1.168, 14.405], [6.401, 6.062, 11.106], [1.966, 4.638, 18.8], [1.853, 8.783, 16.699], [6.105, 5.916, 17.284], [9.458, 4.567, 19.082], [0.236, 5.903, 16.773], [5.468, 9.794, 16.562], [1.97, 1.836, 20.081], [4.436, 3.216, 14.712], [9.64, 3.544, 15.993], [0.741, 4.688, 15.36], [5.756, 2.069, 14.504]]}, "structure_after_r2SCAN": {"cell_angstrom": [10.5, 10.5, 30.0], "elements": "Si O Si O O O O Si Si Si O Si Si O O O O O Si O O O Si Si O O Si O O Si Si O Si O O O O O Si O O Si O O O O O Si Si O O O O Si Si O O O O O O Si Si O O O O Si O Si O O O Hf Hf O Hf Hf O Hf Hf O O O O O O O O O Hf Hf Hf O O O O O O O Hf Hf Hf Hf O O O O Hf O O O Hf O O Hf O O O O O Hf O O O O O Hf O O O O Hf O Hf Hf Hf Hf O O O O O Hf O O O O O O Nb O O O Al O Nb O O O Nb Nb O O Nb O O O Nb Al", "tags": "11111001000011011001110101010110000100111000010100101100000111001011101122211121121121111122211112121112121211111212221211212212111211111211122111111111111111111111111111", "positions_angstrom": [[6.269, 6.984, 9.7], [9.52, 9.298, 12.665], [1.775, 4.249, 10.753], [5.109, 1.082, 15.635], [7.329, 0.424, 10.115], [4.228, 0.771, 6.187], [3.615, 0.023, 8.542], [10.355, 6.469, 10.338], [8.544, 1.323, 6.303], [1.654, 8.799, 6.808], [7.317, 7.693, 6.284], [6.32, 3.353, 6.339], [6.44, 5.916, 12.647], [7.427, 3.57, 10.037], [10.498, 6.438, 8.728], [6.704, 8.477, 10.075], [0.1, 8.027, 10.784], [3.289, 8.769, 6.638], [4.272, 9.977, 7.157], [6.985, 9.547, 12.5], [8.99, 5.649, 10.71], [5.956, 9.109, 14.927], [1.027, 1.058, 6.019], [6.004, 3.197, 9.357], [3.034, 5.487, 8.204], [5.061, 2.306, 10.323], [7.544, 6.204, 6.927], [0.927, 0.139, 12.216], [8.376, 9.32, 8.168], [4.821, 1.361, 11.632], [8.324, 4.234, 11.213], [3.107, 3.1, 7.313], [0.102, 6.146, 7.149], [7.594, 2.522, 5.755], [7.888, 10.376, 5.887], [5.79, 1.757, 12.829], [9.104, 5.886, 6.62], [1.35, 9.315, 8.349], [1.849, 1.406, 11.64], [9.809, 10.432, 10.084], [0.966, 5.589, 11.11], [2.081, 4.222, 7.849], [1.308, 1.248, 7.624], [0.946, 4.78, 6.841], [2.177, 1.953, 5.24], [1.484, 2.993, 11.752], [8.712, 1.345, 7.948], [6.516, 9.79, 10.972], [7.343, 9.203, 6.888], [6.665, 4.953, 6.347], [3.321, 1.345, 12.25], [1.139, 9.95, 5.76], [5.016, 10.332, 11.103], [4.024, 5.509, 9.454], [8.544, 0.18, 9.072], [5.803, 9.532, 7.279], [6.145, 2.661, 7.818], [0.892, 7.412, 6.499], [7.179, 6.339, 8.506], [4.966, 2.758, 19.573], [1.409, 3.741, 9.25], [10.339, 9.547, 11.336], [2.012, 0.276, 8.736], [4.918, 3.121, 5.502], [3.311, 4.819, 10.747], [10.025, 1.533, 5.658], [1.839, 0.997, 10.107], [7.133, 8.703, 13.858], [5.274, 4.592, 9.111], [3.613, 2.255, 6.013], [4.654, 7.004, 9.456], [8.461, 9.055, 14.777], [1.779, 10.275, 22.701], [8.785, 8.604, 23.832], [0.046, 6.167, 22.223], [0.24, 6.896, 20.3], [8.815, 3.216, 21.567], [8.794, 3.237, 13.932], [8.794, 5.178, 22.729], [3.695, 4.31, 18.691], [5.143, 8.301, 19.973], [7.036, 7.359, 23.959], [9.199, 7.803, 18.501], [6.924, 1.732, 21.348], [5.283, 2.212, 23.406], [1.21, 8.461, 14.946], [6.818, 9.454, 20.211], [4.138, 4.993, 16.861], [10.08, 5.005, 13.645], [3.488, 4.305, 21.04], [3.526, 0.876, 23.238], [7.027, 0.876, 23.25], [5.282, 8.612, 23.825], [5.296, 7.913, 18.001], [3.651, 1.685, 21.416], [7.461, 4.636, 12.623], [3.531, 9.618, 20.106], [3.538, 9.798, 24.542], [9.192, 3.092, 11.907], [8.786, 2.208, 23.422], [8.61, 3.356, 17.537], [1.619, 1.984, 16.66], [3.475, 1.161, 19.338], [3.546, 6.171, 22.222], [3.453, 7.025, 20.334], [1.785, 2.212, 23.404], [7.22, 6.838, 20.252], [1.774, 7.705, 22.025], [7.017, 0.927, 19.142], [7.439, 7.02, 16.532], [-0.094, 2.193, 17.65], [7.045, 4.741, 17.68], [1.752, 3.287, 21.653], [5.296, 5.184, 22.719], [8.769, 2.517, 19.62], [0.025, 0.874, 23.249], [5.276, 7.704, 22.019], [3.535, 7.357, 23.962], [7.292, 1.962, 17.538], [0.031, 9.794, 24.55], [7.101, 3.066, 14.862], [10.275, 10.153, 14.32], [7.025, 9.797, 24.55], [0.237, 9.637, 20.379], [1.795, 5.182, 22.72], [0.036, 7.353, 23.968], [7.059, 4.318, 20.94], [7.051, 6.168, 22.221], [0.032, 4.25, 21.25], [3.238, 2.526, 17.724], [7.097, 7.131, 13.478], [5.284, 10.277, 22.69], [8.497, 8.68, 16.812], [8.824, 10.498, 19.134], [0.037, 1.107, 19.425], [8.778, 8.709, 20.184], [5.268, 3.208, 21.567], [1.782, 8.607, 23.83], [1.464, 7.949, 18.144], [10.184, 9.75, 16.541], [-0.092, 1.716, 21.439], [8.788, 7.701, 22.024], [8.779, 10.271, 22.704], [1.854, 8.448, 20.089], [1.579, 0.457, 15.42], [2.25, 5.853, 14.526], [5.298, 5.541, 19.106], [1.749, 10.839, 18.263], [5.1, 10.82, 18.424], [3.52, 9.329, 16.562], [0.173, 6.143, 18.462], [1.501, 3.586, 15.552], [7.078, 9.88, 17.336], [4.973, 5.516, 13.174], [7.113, 5.27, 19.385], [5.119, 6.619, 15.415], [3.969, 5.186, 14.784], [9.595, 1.451, 14.303], [6.379, 6.174, 11.076], [1.709, 5.084, 18.582], [1.621, 9.18, 16.527], [5.821, 6.298, 17.108], [9.181, 5.048, 18.86], [-0.014, 6.366, 16.562], [5.295, 10.018, 16.478], [1.76, 2.351, 19.866], [4.209, 3.39, 14.621], [9.451, 3.968, 15.827], [0.52, 5.143, 15.144], [5.608, 2.321, 14.456]]}, "run_times": ["melt and quench of 2 cells with the learned potential PET-MAD, 64 runs (170 atoms): 2,141 to 6,332 s each on 4 vCPUs (AMD EPYC, Intel Xeon).", "r²SCAN relaxation, 128 runs (170 atoms): 119 to 1,205 s each on 16 vCPUs (AMD EPYC, Intel Xeon).", "HSE06 single point, 4 runs (170 atoms): 407 to 812 s each on 16 vCPUs (AMD EPYC)."]}